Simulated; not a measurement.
{"case": "Nb in place of Ti at the interface of TiSi(111) on Si(001)", "method": "The results below are calculated by density functional theory, and not measured. Each follows the name of its functional. The learned potential PET-MAD relaxed 252 starting structures. From its lowest, r²SCAN in our DFT code (PAW, 500 eV, Gaussian smearing of 0.1 eV) relaxed 13 to 0.02 eV/Å on a shifted 3×2 k-mesh, and gave the listed sites' values on 6×4. The slab has a dipole correction. Its two ends are held, at the distance that PET-MAD's relaxation or else the clean cell gave, unless r²SCAN's stress across it was over 0.3 GPa and so reset that. HSE06, also in our DFT code, ran on the whole cell at r²SCAN's structures. Its value is its difference from r²SCAN on 3×2, added to r²SCAN's. Taking that on 2×1 instead moves the energies and shifts that are given by up to 0.03 eV. For 3 of HSE06's sites our DFT code warned that a state with a gap or unpaired electrons might lie lower, which wasn't pursued. Band edges are the bulk crystal's in the same functional, placed in the cell by the potential at its atoms. For the lower density, only each region's lowest site, and any undistorted rival of a distorted one, were relaxed again by r²SCAN in a wider cell, with spin where they had it and values on 2×3. The meshes leave a change of under about 0.03 eV between the densities unresolved. A site has spin only where a moment is given. Nothing has spin–orbit coupling.", "check_against_measurements": "This method failed its check against measurements: r²SCAN missed 14 segregation and partition energies at silicides and germanides by 0.46 eV (root mean square), against 0.28 eV for guessing zero, though nearly all of those rest on one study each and about half weren't at equilibrium. Its shifts at the lowest site missed 22 measured changes in the effective barrier, mostly at unknown densities of dopant, by 0.26 eV, against 0.29 eV for guessing no change, and had the right sign for only 11 of the 15 that were 0.1 eV or more. No measurement tested the segregation energy from the semiconductor's interior, which site is lowest, the barriers themselves, or any value in HSE06 or at the lower density.", "numerical_checks": "In 24 cases at contacts, r²SCAN single points in VASP came within 0.08 eV of our DFT code's for one segregation energy each and any shift, and a finer k-mesh moved those by up to 0.04 eV. A longer search found no lower site for that energy but for a form of Se in Si that only a dense sheet can take. A slab thinner by a fifth moved four dopants' energies at one contact by up to 0.07 eV from the semiconductor's interior and 0.13 eV from the metal's.", "limits": "This is one ordered interface at 0 K, with one dopant atom in each cell. It has no steps, dislocations, vacancies, clusters or second phases, which can dominate a real sample, and nothing tests whether so much of the dopant would dissolve.", "interface": "Calculated figures here are r²SCAN's, unless another method is named. TiSi (FeB type, space group Pnma, with a = 6.51, b = 3.63 and c = 4.99 Å before straining) is laid with its (111) face on Si(001), and its [1 0 −1] direction along the semiconductor's [1 0 0]. The semiconductor has r²SCAN's own lattice, and the contact is strained to fit it, by −0.3% along that direction and +1.3% across it, with a shear strain of 2.8%. This orientation was picked because it fits a small cell, and needn't be the one in which a real film grows. The Si ends in a plane of 6 Si, with 1 bond between those atoms. The next plane has 3 Si, and the one over it 4 Ti and 2 Si. The bonds from the semiconductor to the contact, up to 1.2 times the sum of the covalent radii, are 14 Si–Ti of 2.57 to 3.15 Å and 7 Si–Si of 2.34 to 2.54 Å. The slab has 29 Å of the semiconductor under 16 Å of the contact. The contact's far face is held on the strained crystal's sites, and is bare. Hydrogen closes every bond of the semiconductor's far face. The learned potential PET-MAD searched over where each crystal ends and how the two lie, with single atoms of Ti and Si added or removed, and r²SCAN relaxed 10 of its lowest structures. The lowest of those was taken. Short anneals with that potential then found no lower arrangement of the same atoms. The search may have missed a lower structure, and kept only abrupt ones, so any mixing or further reaction of the two crystals is left out. The structure wasn't compared with a measured one.", "definitions": "The segregation energy is that of the cell with Nb on the lowest site found at the interface, less that with it on the lowest found in one side's interior, both in place of Ti. It is negative where the dopant prefers the interface, which reaches from about 3.9 Å under the boundary to 3.5 Å over it. The boundary is the height at which Si, below, meets TiSi. The energies in sites count from that lowest site at the interface. Every cell is neutral and has one dopant, so in an interior too the dopants form a sheet. Its carriers can pass to the other side, 1 to 2 nm away, so that reference isn't a bulk crystal's at a set Fermi level. The shift is the doped cell's barrier for electrons less the clean cell's, from the electrostatic potential at the deep atoms of each side, so that it includes any band bending in the first 1 to 2 nm. The barrier for holes changes by as much the other way. A barrier lies between the Fermi level and a band edge of bulk Si, and is negative where the Fermi level is in that band. Nb was also tried in place of Si or as an interstitial, with DFT only where the potential put that near the lowest. Sites that replace different atoms are compared at the chemical potentials that the crystals Si and TiSi set.", "dopant_density_in_1e14_per_cm2": 1.12, "segregation_energy_eV": {"from the interior of TiSi": {"r2SCAN": -0.09, "HSE06": -0.08}}, "electron_barrier_shift_eV": {"r2SCAN": -0.02, "HSE06": -0.03}, "lowest_site_at_the_interface": {"relaxed_in": "r2SCAN", "place": "the second atomic layer of TiSi", "sort": "in place of Ti", "height_over_the_boundary_A": 1.3, "neighbours": "7 Si at 2.53 to 2.74 Å and 6 Ti at 3.11 to 3.55 Å", "replaces_atom": 163}, "barriers_eV": {"r2SCAN": {"clean": {"for electrons": 0.38, "for holes": 0.4}, "doped": {"for electrons": 0.36, "for holes": 0.42}}, "HSE06": {"clean": {"for electrons": 0.52, "for holes": 0.63}, "doped": {"for electrons": 0.49, "for holes": 0.66}}}, "at_a_lower_density_in_r2SCAN": {"dopant_density_in_1e14_per_cm2": 0.56, "segregation_energy_eV": {"from the interior of TiSi": -0.09}, "electron_barrier_shift_eV": -0.01, "neighbours_at_the_interface": "7 Si at 2.53 to 2.74 Å and 6 Ti at 3.12 to 3.55 Å"}, "over_all_sorts_of_site_in_r2SCAN": {"lowest_sort": {"at the interface": "in place of Ti", "inside Si": "as an interstitial", "inside TiSi": "in place of Ti"}, "segregation_energy_eV": {"from the interior of Si": -3.73, "from the interior of TiSi": -0.09}, "electron_barrier_shift_eV": -0.02}, "sites": [{"relaxed_in": "r2SCAN", "place": "the interior of Si", "sort": "as an interstitial", "height_over_the_boundary_A": -14.1, "neighbours": "10 Si at 2.46 to 2.81 Å", "moment_muB": {"r2SCAN": 1.0}, "counts_as_the_interface": false, "energy_eV": {"r2SCAN": 3.73}, "raises_the_upper_ends_levels_against_the_lowers_by_eV": {"r2SCAN": 0.1}}, {"relaxed_in": "r2SCAN", "place": "the second atomic layer of TiSi", "sort": "in place of Ti", "height_over_the_boundary_A": 1.3, "neighbours": "7 Si at 2.53 to 2.74 Å and 6 Ti at 3.11 to 3.55 Å", "replaces_atom": 163, "counts_as_the_interface": true, "energy_eV": {"r2SCAN": 0.0, "HSE06": 0.0}, "electron_barrier_shift_eV": {"r2SCAN": -0.02, "HSE06": -0.03}}, {"relaxed_in": "r2SCAN", "place": "the second atomic layer of TiSi", "sort": "in place of Ti", "height_over_the_boundary_A": 1.6, "neighbours": "8 Si at 2.56 to 2.81 Å and 7 Ti at 3.11 to 3.60 Å", "replaces_atom": 148, "counts_as_the_interface": true, "energy_eV": {"r2SCAN": 0.1, "HSE06": 0.08}, "electron_barrier_shift_eV": {"r2SCAN": -0.01, "HSE06": -0.02}}, {"relaxed_in": "r2SCAN", "place": "the third atomic layer of TiSi", "sort": "in place of Ti", "height_over_the_boundary_A": 2.0, "neighbours": "7 Si at 2.49 to 2.77 Å and 7 Ti at 3.04 to 3.53 Å", "replaces_atom": 146, "counts_as_the_interface": true, "energy_eV": {"r2SCAN": 0.13}, "electron_barrier_shift_eV": {"r2SCAN": 0.0}}, {"relaxed_in": "r2SCAN", "place": "the third atomic layer of TiSi", "sort": "in place of Ti", "height_over_the_boundary_A": 2.3, "neighbours": "7 Si at 2.55 to 2.99 Å and 8 Ti at 3.04 to 3.60 Å", "replaces_atom": 161, "counts_as_the_interface": true, "energy_eV": {"r2SCAN": 0.14}, "electron_barrier_shift_eV": {"r2SCAN": -0.01}}, {"relaxed_in": "r2SCAN", "place": "the interior of TiSi", "sort": "in place of Ti", "height_over_the_boundary_A": 9.2, "neighbours": "7 Si at 2.55 to 2.81 Å and 10 Ti at 3.13 to 3.64 Å", "replaces_atom": 188, "counts_as_the_interface": false, "energy_eV": {"r2SCAN": 0.1}}, {"relaxed_in": "r2SCAN", "place": "the interior of TiSi", "sort": "in place of Ti", "height_over_the_boundary_A": 9.6, "neighbours": "7 Si at 2.57 to 2.75 Å and 10 Ti at 3.12 to 3.65 Å", "replaces_atom": 187, "counts_as_the_interface": false, "energy_eV": {"r2SCAN": 0.09, "HSE06": 0.08}}], "change_in_an_electrons_potential_energy": {"about": "In r²SCAN, with the dopant on that lowest site: the median over the other atoms in slices of 4 Å, against the deep atoms of Si.", "height_over_the_boundary_A": [-29, -26, -22, -18, -14, -10, -6, -2, 2, 6, 10, 14, 16], "eV": [0.0, 0.0, 0.0, 0.0, 0.0, 0.0, 0.0, 0.01, -0.01, 0.02, 0.02, 0.02, 0.02]}, "structures": {"about": "Cartesian positions in Å, both relaxed in r²SCAN. The doped one has the lowest site at the interface, and began from PET-MAD's relaxed structure. Atoms count from 1.", "cell": [[-7.6993, 0.0, 0.0], [-3.8496, -11.5489, 0.0], [0.0, 0.0, 59.9851]], "boundary_z": 36.85, "held_atoms": [1, 2, 9, 10, 17, 18, 25, 26, 33, 34, 41, 42, 49, 50, 51, 52, 53, 54, 55, 56, 57, 58, 59, 60, 201, 202, 203, 204, 205, 206, 208, 209, 235, 236, 237, 238, 239, 240, 242, 243], "clean": ["Si -3.858 -9.931 7.873", "Si -5.783 -1.884 9.159", "Si -9.633 -11.512 10.518", "Si -3.859 -3.852 11.878", "Si -3.859 -1.927 13.238", "Si -1.934 -5.774 14.599", "Si -1.934 -3.849 15.960", "Si -7.708 -7.699 17.322", "Si -3.858 -6.081 7.873", "Si -9.633 -9.583 9.159", "Si -9.633 -7.663 10.518", "Si -3.859 -0.001 11.878", "Si -7.708 -9.625 13.238", "Si -1.934 -1.924 14.599", "Si -5.784 -11.548 15.958", "Si -7.708 -3.849 17.321", "Si -7.708 -9.932 7.874", "Si -1.934 -1.884 9.160", "Si -5.783 -11.512 10.518", "Si -7.708 -3.851 11.878", "Si -7.708 -1.927 13.238", "Si -5.784 -5.774 14.599", "Si -5.784 -3.849 15.959", "Si -3.859 -7.699 17.322", "Si -7.708 -6.081 7.873", "Si -5.783 -9.584 9.159", "Si -5.783 -7.663 10.518", "Si -0.009 -0.001 11.878", "Si -3.859 -9.625 13.238", "Si -5.783 -1.924 14.598", "Si -9.633 -11.548 15.958", "Si -3.859 -3.849 17.321", "Si -7.708 -2.232 7.874", "Si -5.783 -5.734 9.159", "Si -5.783 -3.814 10.518", "Si -3.859 -7.701 11.877", "Si -3.859 -5.776 13.238", "Si -9.633 -9.622 14.599", "Si -9.633 -7.698 15.961", "Si -7.709 -11.548 17.319", "Si -3.858 -2.232 7.874", "Si -1.933 -5.734 9.159", "Si -1.934 -3.813 10.518", "Si -7.708 -7.701 11.877", "Si -7.708 -5.776 13.238", "Si -5.784 -9.622 14.599", "Si -5.784 -7.698 15.960", "Si -3.859 -11.548 17.318", "H -3.858 -11.405 7.670", "H -3.859 -9.365 6.500", "H -3.858 -5.515 6.500", "H -3.858 -7.554 7.671", "H -7.708 -9.365 6.501", "H -7.708 -11.405 7.671", "H -7.708 -7.554 7.670", "H -7.708 -5.514 6.500", "H -7.708 -3.705 7.672", "H -7.708 -1.666 6.501", "H -3.858 -1.666 6.501", "H -3.858 -3.705 7.672", "Si -7.708 -5.774 18.683", "Si -5.784 -9.627 20.043", "Si -5.783 -7.702 21.402", "Si -0.009 -0.003 22.768", "Si -3.858 -9.627 24.128", "Si -5.785 -1.927 25.503", "Si -5.781 -0.001 26.867", "Si -3.852 -3.879 28.206", "Si -7.708 -1.923 18.679", "Si -5.783 -5.774 20.045", "Si -5.784 -3.845 21.402", "Si -3.859 -7.702 22.764", "Si -3.860 -5.769 24.112", "Si -9.632 -9.630 25.491", "Si -9.638 -7.693 26.830", "Si -7.702 -11.546 28.231", "Si -3.859 -5.773 18.683", "Si -9.634 -9.626 20.043", "Si -9.633 -7.701 21.402", "Si -3.860 -0.003 22.767", "Si -7.709 -9.627 24.127", "Si -1.935 -1.923 25.498", "Si -5.781 -11.544 26.862", "Si -7.721 -3.861 28.213", "Si -3.859 -1.923 18.679", "Si -1.934 -5.773 20.044", "Si -1.934 -3.844 21.401", "Si -7.708 -7.703 22.762", "Si -7.708 -5.773 24.112", "Si -5.784 -9.626 25.488", "Si -5.784 -7.685 26.825", "Si -3.857 -11.543 28.232", "Si -7.709 -9.625 18.682", "Si -1.934 -1.922 20.039", "Si -1.934 -0.002 21.406", "Si -7.709 -3.843 22.763", "Si -7.708 -1.925 24.136", "Si -5.784 -5.766 25.470", "Si -5.787 -3.861 26.856", "Si -3.865 -7.692 28.187", "Si -3.859 -9.625 18.681", "Si -5.784 -1.923 20.040", "Si -5.785 -0.001 21.405", "Si -3.859 -3.842 22.761", "Si -3.861 -1.923 24.135", "Si -1.934 -5.775 25.467", "Si -1.935 -3.863 26.839", "Si -7.708 -7.675 28.177", "Si -3.834 -1.960 29.558", "Si -1.946 -5.809 30.969", "Si -1.917 -3.900 32.336", "Si -7.688 -7.703 33.789", "Si -7.536 -5.810 35.227", "Si -4.627 -9.305 37.504", "Si -7.704 -9.576 29.544", "Si -1.930 -1.958 30.955", "Si -5.820 -11.521 32.233", "Si -7.665 -3.937 33.686", "Si -7.725 -1.875 34.763", "Si -5.546 -5.709 36.749", "Si -7.713 -1.939 29.573", "Si -5.799 -5.791 30.933", "Si -5.770 -3.879 32.291", "Si -3.909 -7.658 33.743", "Si -3.757 -5.735 35.166", "Si -9.731 -9.607 36.410", "Si -3.865 -9.591 29.568", "Si -5.763 -1.968 30.894", "Si -9.607 -11.525 32.125", "Si -3.862 -3.886 33.678", "Si -3.902 -1.893 34.922", "Si -1.785 -5.181 36.422", "Si -3.862 -5.800 29.585", "Si -9.621 -9.547 30.902", "Si -9.637 -7.700 32.403", "Si -7.779 -11.535 33.571", "Si -7.758 -9.695 35.081", "Si -1.911 -1.661 36.153", "Si -7.728 -5.784 29.582", "Si -5.798 -9.578 30.922", "Si -5.808 -7.680 32.344", "Si -11.512 -11.526 33.430", "Si -3.900 -9.708 34.920", "Si -5.879 -1.820 36.225", "Si -10.914 -11.506 37.156", "Ti -4.500 -7.218 38.788", "Ti -10.299 -9.972 39.094", "Ti -1.637 -0.213 38.438", "Ti -7.243 -9.142 38.001", "Si -5.168 -9.632 39.776", "Si -9.566 -7.716 37.968", "Si -8.085 -11.374 38.860", "Ti -6.217 -5.627 41.394", "Ti -4.461 -8.285 41.789", "Ti -7.342 -10.124 41.067", "Ti -9.154 -7.418 40.612", "Si -3.677 -6.067 40.881", "Si -6.653 -7.752 40.055", "Si -9.891 -9.631 41.631", "Ti -6.252 -1.584 38.875", "Ti -4.589 -4.208 39.148", "Ti -7.573 -6.041 38.372", "Ti -1.547 -3.304 38.162", "Si -7.106 -3.908 39.760", "Si -3.768 -2.017 38.203", "Si -6.699 -3.687 37.422", "Si -2.442 -5.573 38.844", "Ti -4.274 -11.388 41.417", "Ti -6.360 -2.520 41.804", "Ti -1.608 -4.359 41.050", "Ti -3.332 -1.653 40.736", "Si -5.553 -0.270 40.892", "Si -0.796 -1.966 40.119", "Si -4.127 -3.877 41.646", "Si -5.817 -10.706 36.060", "Si -7.009 -7.982 42.409", "Ti -8.041 -3.951 44.092", "Ti -6.277 -6.632 44.466", "Ti -9.178 -8.443 43.778", "Ti -3.259 -5.760 43.397", "Si -8.807 -6.306 45.092", "Si -5.502 -4.405 43.543", "Si -8.435 -6.089 42.733", "Si -4.030 -7.981 44.320", "Ti -2.165 -2.271 46.767", "Ti -8.088 -4.965 47.145", "Ti -3.293 -6.780 46.456", "Ti -5.072 -4.099 46.066", "Si -2.927 -4.641 47.770", "Si -7.316 -2.735 46.230", "Si -2.535 -4.412 45.436", "Si -5.842 -6.319 47.005", "Ti -3.985 -0.604 49.421", "Ti -2.210 -3.310 49.804", "Ti -5.107 -5.107 49.157", "Ti -6.876 -2.434 48.763", "Si -4.719 -2.963 50.497", "Si -1.430 -1.076 48.913", "Si -4.356 -2.752 48.125", "Si -7.660 -4.658 49.681", "Ti -9.635 -10.484 52.133", "Ti -4.007 -1.614 52.528", "Ti -6.910 -3.435 51.829", "Ti -0.989 -0.756 51.433", "Si -6.541 -1.296 53.156", "Si -7.087 -10.945 51.591", "Si -6.147 -1.068 50.814", "Si -1.759 -2.974 52.371", "Si -4.125 -10.956 53.485", "Si -1.207 -2.220 42.437", "Ti -6.129 -9.712 44.083", "Ti -0.489 -0.851 44.480", "Ti -3.399 -2.672 43.774", "Ti -9.024 -11.529 43.401", "Si -3.029 -0.530 45.101", "Si -3.569 -10.170 43.543", "Si -2.627 -0.305 42.766", "Si -5.946 -2.209 44.328", "Ti -7.948 -8.043 46.763", "Ti -6.158 -10.738 47.150", "Ti -5.216 -1.004 46.460", "Ti -10.848 -9.870 46.065", "Si -8.703 -10.412 47.772", "Si -5.394 -8.511 46.228", "Si -8.310 -10.184 45.439", "Si -7.762 -0.543 47.011", "Ti -9.760 -6.379 49.422", "Ti -7.983 -9.082 49.804", "Ti -10.882 -10.882 49.160", "Ti -4.953 -8.207 48.763", "Si -10.494 -8.737 50.497", "Si -7.205 -6.851 48.911", "Si -10.134 -8.525 48.124", "Si -5.734 -10.431 49.683", "Ti -3.860 -4.710 52.133", "Ti -9.781 -7.388 52.528", "Ti -4.986 -9.209 51.829", "Ti -6.764 -6.531 51.433", "Si -4.616 -7.071 53.156", "Si -9.012 -5.170 51.591", "Si -4.222 -6.841 50.812", "Si -7.533 -8.748 52.371", "Si -6.050 -5.181 53.485"], "doped": ["Si -3.858 -9.931 7.834", "Si -5.783 -1.884 9.120", "Si -9.633 -11.512 10.480", "Si -3.858 -3.852 11.840", "Si -3.858 -1.927 13.200", "Si -1.933 -5.774 14.563", "Si -1.933 -3.850 15.924", "Si -7.707 -7.700 17.287", "Si -3.858 -6.081 7.834", "Si -9.633 -9.583 9.120", "Si -9.632 -7.662 10.479", "Si -3.858 -0.001 11.840", "Si -7.707 -9.625 13.200", "Si -1.933 -1.925 14.562", "Si -5.783 -11.548 15.922", "Si -7.707 -3.850 17.286", "Si -7.708 -9.932 7.834", "Si -1.934 -1.884 9.120", "Si -5.783 -11.512 10.480", "Si -7.707 -3.852 11.840", "Si -7.707 -1.927 13.201", "Si -5.783 -5.774 14.563", "Si -5.782 -3.850 15.924", "Si -3.858 -7.700 17.287", "Si -7.708 -6.081 7.834", "Si -5.783 -9.583 9.120", "Si -5.783 -7.663 10.479", "Si -0.008 -0.002 11.840", "Si -3.858 -9.625 13.200", "Si -5.782 -1.925 14.562", "Si -9.632 -11.548 15.922", "Si -3.857 -3.850 17.286", "Si -7.708 -2.232 7.835", "Si -5.783 -5.734 9.119", "Si -5.783 -3.814 10.479", "Si -3.858 -7.701 11.840", "Si -3.858 -5.777 13.201", "Si -9.632 -9.623 14.562", "Si -9.632 -7.699 15.925", "Si -7.707 -11.549 17.284", "Si -3.858 -2.232 7.835", "Si -1.933 -5.733 9.119", "Si -1.933 -3.813 10.480", "Si -7.708 -7.701 11.840", "Si -7.708 -5.776 13.201", "Si -5.783 -9.623 14.562", "Si -5.782 -7.699 15.925", "Si -3.857 -11.549 17.283", "H -3.858 -11.404 7.631", "H -3.859 -9.365 6.461", "H -3.858 -5.515 6.461", "H -3.858 -7.554 7.631", "H -7.708 -9.365 6.461", "H -7.708 -11.405 7.632", "H -7.708 -7.554 7.630", "H -7.708 -5.514 6.461", "H -7.708 -3.705 7.633", "H -7.708 -1.666 6.462", "H -3.858 -1.666 6.461", "H -3.858 -3.705 7.633", "Si -7.707 -5.775 18.649", "Si -5.782 -9.629 20.009", "Si -5.781 -7.704 21.369", "Si -0.007 -0.005 22.737", "Si -3.856 -9.629 24.097", "Si -5.783 -1.930 25.472", "Si -5.779 -0.005 26.836", "Si -3.850 -3.883 28.178", "Si -7.707 -1.924 18.645", "Si -5.782 -5.775 20.011", "Si -5.783 -3.847 21.369", "Si -3.857 -7.704 22.732", "Si -3.858 -5.771 24.081", "Si -9.631 -9.633 25.461", "Si -9.635 -7.695 26.801", "Si -7.701 -11.551 28.202", "Si -3.857 -5.775 18.649", "Si -9.632 -9.627 20.009", "Si -9.632 -7.703 21.370", "Si -3.859 -0.005 22.736", "Si -7.707 -9.630 24.096", "Si -1.934 -1.926 25.467", "Si -5.779 -11.548 26.833", "Si -7.719 -3.865 28.185", "Si -3.858 -1.924 18.645", "Si -1.932 -5.775 20.011", "Si -1.932 -3.846 21.368", "Si -7.706 -7.706 22.730", "Si -7.706 -5.775 24.081", "Si -5.782 -9.629 25.458", "Si -5.782 -7.688 26.795", "Si -3.854 -11.548 28.203", "Si -7.707 -9.626 18.647", "Si -1.932 -1.924 20.006", "Si -1.933 -0.004 21.374", "Si -7.707 -3.846 22.730", "Si -7.707 -1.927 24.104", "Si -5.782 -5.768 25.439", "Si -5.786 -3.864 26.827", "Si -3.863 -7.694 28.158", "Si -3.858 -9.626 18.647", "Si -5.783 -1.924 20.006", "Si -5.783 -0.003 21.372", "Si -3.857 -3.844 22.729", "Si -3.859 -1.926 24.103", "Si -1.932 -5.777 25.437", "Si -1.933 -3.866 26.810", "Si -7.705 -7.677 28.148", "Si -3.834 -1.963 29.531", "Si -1.944 -5.813 30.944", "Si -1.917 -3.902 32.311", "Si -7.681 -7.716 33.756", "Si -7.547 -5.820 35.184", "Si -4.630 -9.298 37.500", "Si -7.702 -9.580 29.514", "Si -1.929 -1.962 30.928", "Si -5.814 -11.524 32.206", "Si -7.668 -3.935 33.664", "Si -7.711 -1.870 34.742", "Si -5.578 -5.725 36.716", "Si -7.711 -1.944 29.547", "Si -5.797 -5.794 30.908", "Si -5.767 -3.884 32.274", "Si -3.913 -7.669 33.718", "Si -3.775 -5.748 35.144", "Si -9.731 -9.610 36.389", "Si -3.861 -9.595 29.536", "Si -5.761 -1.973 30.871", "Si -9.602 -11.526 32.095", "Si -3.858 -3.889 33.661", "Si -3.892 -1.888 34.893", "Si -1.801 -5.342 36.437", "Si -3.861 -5.803 29.558", "Si -9.619 -9.549 30.872", "Si -9.638 -7.704 32.378", "Si -7.775 -11.534 33.541", "Si -7.756 -9.702 35.060", "Si -1.900 -1.651 36.122", "Si -7.726 -5.787 29.555", "Si -5.794 -9.585 30.889", "Si -5.806 -7.690 32.310", "Si -11.504 -11.527 33.403", "Si -3.899 -9.716 34.901", "Si -5.861 -1.813 36.208", "Si -10.918 -11.502 37.134", "Ti -4.509 -7.208 38.785", "Ti -10.296 -9.961 39.073", "Ti -1.639 -0.208 38.435", "Ti -7.246 -9.135 37.996", "Si -5.170 -9.627 39.769", "Si -9.572 -7.686 37.930", "Si -8.086 -11.365 38.852", "Ti -6.232 -5.621 41.392", "Ti -4.468 -8.282 41.786", "Ti -7.351 -10.120 41.060", "Ti -9.161 -7.411 40.607", "Si -3.692 -6.061 40.891", "Si -6.657 -7.753 40.057", "Si -9.898 -9.627 41.622", "Ti -6.264 -1.585 38.853", "Ti -4.599 -4.207 39.149", "Ti -7.569 -6.035 38.392", "Nb -1.552 -3.316 38.147", "Si -7.116 -3.900 39.756", "Si -3.787 -2.007 38.182", "Si -6.707 -3.681 37.394", "Si -2.449 -5.580 38.891", "Ti -4.282 -11.378 41.415", "Ti -6.371 -2.518 41.801", "Ti -1.619 -4.345 41.086", "Ti -3.337 -1.652 40.727", "Si -5.562 -0.266 40.879", "Si -0.792 -1.953 40.138", "Si -4.142 -3.871 41.649", "Si -5.812 -10.702 36.050", "Si -7.016 -7.980 42.408", "Ti -8.054 -3.948 44.090", "Ti -6.285 -6.628 44.468", "Ti -9.188 -8.440 43.777", "Ti -3.270 -5.754 43.398", "Si -8.816 -6.304 45.095", "Si -5.515 -4.400 43.544", "Si -8.443 -6.090 42.739", "Si -4.039 -7.976 44.319", "Ti -2.173 -2.267 46.766", "Ti -8.095 -4.961 47.147", "Ti -3.301 -6.777 46.459", "Ti -5.082 -4.095 46.065", "Si -2.934 -4.638 47.771", "Si -7.325 -2.732 46.229", "Si -2.545 -4.408 45.437", "Si -5.849 -6.315 47.006", "Ti -3.989 -0.602 49.420", "Ti -2.214 -3.309 49.804", "Ti -5.112 -5.106 49.158", "Ti -6.881 -2.432 48.763", "Si -4.721 -2.962 50.497", "Si -1.434 -1.075 48.913", "Si -4.361 -2.750 48.125", "Si -7.663 -4.656 49.681", "Ti -9.635 -10.484 52.133", "Ti -4.007 -1.614 52.528", "Ti -6.910 -3.435 51.829", "Ti -0.989 -0.756 51.433", "Si -6.541 -1.296 53.156", "Si -7.087 -10.945 51.591", "Si -6.148 -1.067 50.813", "Si -1.759 -2.974 52.371", "Si -4.125 -10.956 53.485", "Si -1.216 -2.210 42.446", "Ti -6.137 -9.707 44.081", "Ti -0.496 -0.843 44.480", "Ti -3.413 -2.664 43.776", "Ti -9.036 -11.525 43.394", "Si -3.037 -0.525 45.101", "Si -3.576 -10.163 43.541", "Si -2.639 -0.299 42.763", "Si -5.958 -2.204 44.327", "Ti -7.954 -8.041 46.763", "Ti -6.165 -10.735 47.150", "Ti -5.225 -1.001 46.460", "Ti -10.856 -9.865 46.064", "Si -8.709 -10.409 47.772", "Si -5.401 -8.507 46.228", "Si -8.318 -10.181 45.436", "Si -7.769 -0.539 47.011", "Ti -9.764 -6.378 49.421", "Ti -7.986 -9.081 49.804", "Ti -10.886 -10.881 49.161", "Ti -4.958 -8.205 48.763", "Si -10.496 -8.736 50.497", "Si -7.210 -6.850 48.911", "Si -10.139 -8.524 48.125", "Si -5.736 -10.430 49.683", "Ti -3.860 -4.710 52.133", "Ti -9.781 -7.388 52.528", "Ti -4.986 -9.209 51.829", "Ti -6.764 -6.531 51.433", "Si -4.616 -7.071 53.156", "Si -9.012 -5.170 51.591", "Si -4.224 -6.841 50.812", "Si -7.533 -8.748 52.371", "Si -6.050 -5.181 53.485"]}, "run_times": ["r²SCAN relaxation in our DFT code, 14 runs (243 to 244 atoms): 356 to 575 s each on 16 vCPUs (AMD EPYC).", "search of the dopant's sites with the learned potential PET-MAD (243 atoms): 1,422 s on 16 vCPUs (AMD EPYC).", "r²SCAN single point in our DFT code, 10 runs (2 to 243 atoms): 3 to 230 s each on 16 vCPUs (AMD EPYC).", "r²SCAN single point in our DFT code, 11 runs (243 to 486 atoms): 267 to 677 s each on 32 vCPUs (AMD EPYC).", "run in our DFT code that needed a larger machine (244 atoms): 528 s on 16 vCPUs (AMD EPYC).", "r²SCAN relaxation in our DFT code, 4 runs (244 to 486 atoms): 587 to 746 s each on 32 vCPUs (AMD EPYC).", "run in our DFT code that needed a larger machine (244 atoms): 1,448 s on 60 vCPUs (AMD EPYC).", "r²SCAN single point in our DFT code (244 atoms): 975 s on 60 vCPUs (Intel Xeon).", "HSE06 single point in our DFT code, 4 runs (243 atoms): 233 to 522 s each on 60 vCPUs (AMD EPYC, Intel Xeon).", "HSE06 single point in our DFT code, 4 runs (243 atoms): 131 to 171 s each on 32 vCPUs (AMD EPYC).", "r²SCAN band edges of a bulk crystal in our DFT code, 2 runs (2 atoms): 5 s each on 16 vCPUs (AMD EPYC).", "HSE06 band edges of a bulk crystal in our DFT code (2 atoms): 7 s on 16 vCPUs (AMD EPYC)."]}